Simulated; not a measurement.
{"formula": "K2AuP", "space_group": "Cmcm", "property": "point defect", "of": {"defect": "K vacancy"}, "method": {"name": "HSE06 supercell at one k-point, with the atoms held where r²SCAN+rVV10 left them after a search in PBEsol, and corrected for its size", "program": "VASP 6.6.1, with our DFT code for the band gap and the permittivities, and pydefect 0.10.1 for the correction"}, "notes": ["Charges from +1 to −1 were calculated, in a supercell of 48 atoms whose images lie 9.7 Å apart. There, at one mean-value k-point, away from Γ, VASP relaxed six defect structures with PBEsol, and then, with r²SCAN+rVV10, the best at each charge that the defect held. A relaxation stops, often at its first step in the second functional, once it is predicted to gain under 4 meV more in the first or 8 meV in the second, and that gain is counted. One that runs out of steps may have up to 50 meV left. The size correction (after Kumagai and Oba) uses a static permittivity of 7.5 to 15.5 by axis.", "The remaining notes are on the crystal's structure and ground state.", "The gap in r²SCAN+rVV10 is typically 20 to 30% too narrow, by our tests."], "caution": "Some of these results are doubtful; see the notes after them.", "structure": {"cell": {"a": 9.68, "b": 7.396, "c": 6.086}, "sites": [["K", "8g", 0.1716, 0.3541, 0.25], ["Au", "4a", 0, 0, 0], ["P", "4c", 0, 0.7485, 0.25]], "relaxed_in": "r²SCAN+rVV10", "starting_structure": "a measured one from the Crystallography Open Database"}, "values": {"host_band_gap_eV": 1.49, "stable_charges": [0, -1], "transition_levels": [{"charges": "0/-1", "above_valence_band_eV": null, "below_conduction_band_eV": null}]}, "ground_state": {"method": "r²SCAN+rVV10", "program": "our DFT code", "energy_above_hull_meV_per_atom": 0, "magnetic_order": "none"}, "notes_on_the_results": {"notes": ["VASP then ran HSE06 on two of the defect's structures and on the perfect cell, with the atoms held. Those are the states that were stable in r²SCAN or might become so, and the hybrid hasn't tested any other charge. The valence-band top is the perfect cell's highest level, moved by r²SCAN's step from its k-point to the true top, and the gap of 1.5 eV is HSE06's by our DFT code. These values leave out spin–orbit coupling, which narrows the ground state's gap by 0.10 eV.", "A carrier is widely spread in the hybrid. In so small a cell its exchange with itself and the size correction then make its level too deep, so that isn't settled. In our tests such acceptors came out 0.15 to 0.35 eV deeper than measured.", "As the Fermi level rises through the gap, the defect's charge goes from 0 to −1. (0/−1) isn't settled, and came out 0.24 eV above the valence-band top and 1.25 eV below the conduction-band bottom. No positive state was found to be stable in the gap.", "Counting from the valence-band top, the study from r²SCAN+rVV10's energies, in the same gap, has (0/−1) not settled.", "At a charge of −1, its 4 nearest P (at first 3.27 to 3.55 Å away) move about 0.15 Å outwards, its 5 nearest K (at first 3.32 to 3.73 Å away) move by 0.3 to 0.6 Å inwards, and its 4 nearest Au (at first 3.45 to 3.69 Å away) move about 0.1 Å outwards. At a charge of 0, with one unpaired electron and 40% of the atoms' spin on two P, its 4 nearest P (at first 3.27 to 3.55 Å away) move about 0.15 Å outwards, its 5 nearest K (at first 3.32 to 3.73 Å away) move by 0.2 to 0.6 Å inwards, and its 4 nearest Au (at first 3.45 to 3.69 Å away) move about 0.1 Å outwards.", "At a charge of 0 a carrier has a wide orbital, which in so small a cell gains up to 0.10 eV too much by exchange with itself, so it may be bound that much less. At a charge of 0 the structure wasn't relaxed in the hybrid, and may spread the hole too far in so polar a crystal, so its level may be deeper."], "on_the_method": {"known_error": "This sort of defect wasn't checked systematically, but donors' levels deeper than 0.1 eV were 0.3 eV from measured ones on average, and anion vacancies' 0.5 eV."}}, "run_times": {"this_property": ["Our DFT code, r²SCAN single point, 2 runs (8 atoms): 8 s (48 k-points) and 9 s (180 k-points) on 4 vCPUs (AMD EPYC).", "Our DFT code, r²SCAN single point with band energies, 2 runs (8 atoms, 48 k-points): 8 s (bands at 8 k-points) and 9 s (bands at 70 k-points) on 4 vCPUs (AMD EPYC).", "Our DFT code, HSE06 single point with band energies (8 atoms, 105 k-points, bands at 1 k-point): 71 s on 16 vCPUs (AMD EPYC).", "Our DFT code, r²SCAN single point with band energies (8 atoms, 105 k-points, bands at 4 k-points): 8 s on 4 vCPUs (AMD EPYC).", "Our DFT code, r²SCAN DFPT Γ-point phonons, permittivity and Born charges with their ground state (8 atoms, 5×5×5 k-mesh, further k-points of its own for the field's response): 44 s on 16 vCPUs (AMD EPYC).", "pydefect, finite-size charge corrections, 13 runs: 2 to 4 s each on 4 vCPUs (AMD EPYC), summing to 34 s.", "Its runs, timed or not, include those on the perfect crystal, and the semilocal search for the defect's structures."]}}